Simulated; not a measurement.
{"formula": "YTe2", "space_group": "C2/m", "property": "relaxed structure and formation energy", "method": {"name": "r²SCAN+rVV10", "program": "dft"}, "notes": ["A learned potential took the relaxation's first steps, and DFT finished it. No distortion of lower symmetry was looked for, except any that an order of spins or orbitals brings, so the crystal may be unstable against one.", "The values with spin–orbit coupling rest on a further run, with no atom moved. All the others leave it out.", "The hull is built from a list of measured and predicted phases of these elements, in the same method. Most of those were relaxed by a learned potential and then loosely by DFT, which in a few left the potential's cell as it was.", "In our tests the cohesive energies of 22 transition metals missed by 0.4 eV per atom on average, and a compound carries its elements' errors in proportion.", "A label such as Te1 counts that element's sites, in the structure's order.", "The formation energy is relative to hcp Y (ferromagnetic in r²SCAN+rVV10, unlike the real metal; the moments lower that metal by about 40 meV per Y atom) and trigonal Te."], "caution": "Some of these results are doubtful; see the notes after them.", "structure": {"cell": {"a": 11.001, "b": 4.125, "c": 9.121, "beta": 120.07}, "sites": [["Y", "4i", 0.1658, 0, 0.1938], ["Te", "4i", 0.1375, 0, 0.5287], ["Te", "4i", 0.4144, 0, 0.113]], "relaxed_in": "r²SCAN+rVV10", "before_relaxation": {"source": "a calculated one from the Alexandria database", "space_group": "C2/m", "cell": {"a": 11.074, "b": 4.116, "c": 9.198, "beta": 119.93}, "sites": [["Y", "4i", 0.1642, 0, 0.1932], ["Te", "4i", 0.1386, 0, 0.5264], ["Te", "4i", 0.4135, 0, 0.1122]]}}, "values": {"formation_energy_eV_per_atom": -1.37, "energy_above_hull_meV_per_atom": 47, "cohesive_energy_eV_per_atom": 4.49, "band_gap_eV": 0.0, "states_at_fermi_level_per_eV_per_atom": 0.1, "unenhanced_sommerfeld_coefficient_mJ_per_K2_per_mol_of_atoms": 0.25, "density_g_per_cm3": 6.38, "volume_Å3_per_atom": 29.85, "magnetic_order": "none", "formation_energy_with_spin_orbit_eV_per_atom": -1.364, "band_gap_with_spin_orbit_eV": 0.0, "states_at_fermi_level_with_spin_orbit_per_eV_per_atom": 0.09, "dimensions_of_bonding": 3, "is_polar": false, "nearest_neighbours_Å": {"Te–Te": 2.8, "Y–Te": 3.14}, "neighbours": {"Y": "8 Te at 3.14 to 3.23 Å and 1 Y at 3.59 Å", "Te1": "1 Te at 2.80 Å and 3 Y (2 at 3.14 and 1 at 3.22 Å)", "Te2": "5 Y (1 at 3.17, 2 at 3.22 and 2 at 3.23 Å) and 1 Te at 3.42 Å"}, "lowest_mixture_of_other_formulas": [{"formula": "Y2Te3", "space_group": "Fddd", "share_of_atoms": 0.556, "formation_energy_eV_per_atom": -1.685, "structure_is_from": "the Materials Project"}, {"formula": "YTe3", "space_group": "Cmcm", "share_of_atoms": 0.444, "formation_energy_eV_per_atom": -1.081, "structure_is_from": "the Materials Project"}], "energy_above_that_mixture_meV_per_atom": 47}, "notes_on_the_results": {"notes": ["The states at the Fermi level are averaged over about 0.1 eV. Its bands overlap so little that this average may be what gives it most of them, so they and the Sommerfeld coefficient are only rough.", "Through its 8 Te, Y shares faces with 3 Y, edges with 6 Y, and corners with 4 Y.", "Another structure of this formula, one from Alexandria in space group Immm, lies 26 meV per atom below the crystal. That structure has a formation energy of −1.395 eV per atom and 30.4 Å³ per atom, and is listed with 6 atoms in its primitive cell. On its own mesh of k-points, that structure's gap is zero in r²SCAN+rVV10.", "No lower state came from starting with parallel spins.", "It has no gap, as the valence and conduction bands overlap, by at least 0.19 eV.", "With spin–orbit coupling it has no gap, as the valence and conduction bands overlap by at least 0.12 eV. Without it there is none, as they overlap by at least 0.19 eV. The two overlaps come from different k-points, so a change in them needn't all be the coupling's.", "Its bands, in r²SCAN+rVV10, touch or overlap only slightly, and that functional can close a real gap."], "on_the_method": {"known_error": "On compounds with a large volume per atom in our tests, it missed measured formation enthalpies by 0.06 eV per atom and volumes by 1.7% on average. Its competing phases and elements may have used any of our builds. Put on one zero, their energies agreed within 0.13 meV per atom in nine of ten, but about one magnetic run in fifty ended in another state."}}, "run_times": {"relaxation_and_ground_state": ["The learned potential PET-MAD, first guess at the structure, which DFT may not use (6 atoms): 11 s on 4 vCPUs (AMD EPYC).", "r²SCAN+rVV10 single point, 2 runs (6 atoms): 11 s (200 k-points, light settings) and 18 s (48 k-points, spin-polarised) on 4 vCPUs (Intel Xeon).", "r²SCAN+rVV10 single point, 3 runs (6 atoms): from 9 s to 11 s (both of those: 200 k-points, spin-polarised, light settings) on 16 vCPUs (Intel Xeon), summing to 30 s.", "r²SCAN+rVV10 relaxation (6 atoms, 240 k-points, 6 steps): 12 s on 16 vCPUs (Intel Xeon).", "r²SCAN+rVV10 single point with band energies, 2 runs (6 atoms, 240 k-points): 20 s (bands at 346 k-points) and 35 s (bands at 1,275 k-points) on 16 vCPUs (Intel Xeon).", "r²SCAN+rVV10 single point with band energies, 2 runs (6 atoms, 240 k-points): 35 s (bands at 33 k-points) and 39 s (bands at 26 k-points) on 4 vCPUs (Intel Xeon).", "r²SCAN+rVV10 single point with density of states (6 atoms, 108 k-points, 864-point k-mesh for the density of states): 5 s on 16 vCPUs (AMD EPYC).", "r²SCAN+rVV10+SOC single point with density of states (6 atoms, 108 k-points, 864-point k-mesh for the density of states): 98 s on 16 vCPUs (Intel Xeon).", "r²SCAN+rVV10+SOC single point with band energies (6 atoms, 108 k-points, bands at 12 k-points): 8 s on 16 vCPUs (Intel Xeon).", "Together these used 63 vCPU-minutes."]}}